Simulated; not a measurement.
{"formula": "YbSnBr4", "space_group": "P2/m", "property": "band gap", "method": {"name": "HSE06, without phonons or spin–orbit coupling, but for the values that name the coupling", "program": "dft", "known_error": "In our tests on two compounds of divalent ytterbium, HSE06's gap without spin–orbit coupling was 0.3 and 0.85 eV narrower than the measured one."}, "notes": ["HSE06's band edges were sought on its k-mesh, at points where the ground state's bands lie at or near their edges, and where its own levels pointed to a narrower gap. So a place that symmetry doesn't fix is usually taken from those bands, and is only rough.", "The change that spin–orbit coupling makes to the gap is from HSE06 made self-consistent with it.", "HSE06 puts ytterbium's filled 4f levels too high, so a gap that starts from them is too narrow, and far too narrow with the coupling.", "Coordinates of k are in the reciprocal axes of the conventional cell.", "The remaining notes are on the crystal's structure and ground state.", "r²SCAN binds trivalent Yb too weakly, by about 0.6 eV for each Yb atom beyond its usual error, and divalent YbCl₂ by 0.4, in our tests against measurement.", "r²SCAN puts ytterbium's filled 4f states too high, so the real gap may be much wider than r²SCAN's.", "The ground state's two gaps alone don't show whether spin–orbit coupling has inverted the bands."], "values": {"band_gap_eV": 2.2, "gap_type": "direct", "valence_top_at": "near k = (0.33, 0, 0)", "conduction_bottom_at": "near k = (0.33, 0, 0)", "least_direct_gap_eV": 2.2, "band_gap_with_spin_orbit_eV": 1.54, "least_direct_gap_with_spin_orbit_eV": 1.54}, "structure": {"cell": {"a": 6.269, "b": 4.216, "c": 7.411, "beta": 90.63}, "sites": [["Yb", "1a", 0, 0, 0], ["Sn", "1f", 0, 0.5, 0.5], ["Br", "2m", 0.262, 0, 0.3213], ["Br", "2n", 0.2535, 0.5, 0.8446]], "relaxed_in": "r²SCAN+rVV10", "starting_structure": "a calculated one from the Open Quantum Materials Database"}, "ground_state": {"method": "r²SCAN+rVV10", "program": "dft", "energy_above_hull_meV_per_atom": 52, "band_gap_eV": 0.34, "band_gap_with_spin_orbit_eV": 0.08, "magnetic_order": "none"}, "notes_on_the_results": {"notes": ["The valence bands are as high at Γ, to within 0.01 eV."]}, "run_times": {"this_property": ["HSE06 single point with band energies, 2 runs (6 atoms): 70 s (48 k-points, bands at 7 k-points) and 4.5 min (105 k-points, bands at 10 k-points) on 16 vCPUs (Intel Xeon).", "HSE06+SOC single point with band energies (6 atoms, 48 k-points, bands at 2 k-points): 2.7 min on 16 vCPUs (AMD EPYC).", "Together these used 2.2 vCPU-hours."]}}